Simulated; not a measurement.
{"formula": "Ca5Ta4O15", "space_group": "P-3c1", "property": "Seebeck coefficient against doping and temperature", "of": {"carriers": "electrons"}, "method": {"name": "Boltzmann equation at a constant relaxation time, on HSE06's bands with spin–orbit coupling, as our own script fitted them to its levels and r²SCAN's", "program": "The DFT code and BoltzTraP2 26.3.1", "known_error": "In our only tests with gaps over 1 eV in r²SCAN, on three oxides and TiCoSb, whose gaps reach 2.2 eV, it fell short of all 14 measured coefficients, typically by a third. Our checks add no k-points between the lines that a note describes, so a value can occasionally be off by several times what they show, above all where many bands cross near an edge, as in a supercell."}, "notes": ["Each mass is that of one parabolic band with as many electrons and the same conductivity or Seebeck coefficient.", "While one sign of carrier conducts, the coefficient depends on how the relaxation time changes with energy, and not on its length. The second set of values has scattering in proportion to the density of states, which in doped crystals missed measurements by more, nearly always falling short, and sometimes had the wrong sign.", "Doping only moves the Fermi level in the static crystal's bands, which is crude at 10²¹ per cm³. Phonon drag and polarons are left out, and whether the crystal can be so doped or so heated isn't calculated.", "The remaining notes are on the crystal's structure and ground state.", "In a wide-gap oxide of Ti, V, Nb, Ta, Mo or W, the gap in r²SCAN is typically 0 to 15% below the measured edge of absorption, by our tests."], "caution": "Some of these results are doubtful; see the notes after them.", "structure": {"cell": {"a": 5.506, "c": 22.698}, "sites": [["Ca", "2a", 0, 0, 0.25], ["Ca", "4d", "1/3", "2/3", 0.0194], ["Ca", "4d", "1/3", "2/3", 0.3671], ["Ta", "4c", 0, 0, 0.0927], ["Ta", "4d", "1/3", "2/3", 0.198], ["O", "6f", 0.4251, 0, 0.25], ["O", "12g", 0.0657, 0.3339, 0.444], ["O", "12g", 0.0823, 0.3248, 0.6549]], "relaxed_in": "r²SCAN", "starting_structure": "a guess, made by putting other elements into another crystal's structure, and relaxing or resizing it with learned potentials"}, "values": {"net_doping_per_cm3": [1e+18, 1e+19, 1e+20, 1e+21], "seebeck_coefficient_microvolt_per_K": {"300 K": [-548, -351, -166, -104], "600 K": [-682, -485, -296, -154], "900 K": [-757, -559, -364, -187]}, "seebeck_coefficient_with_scattering_by_density_of_states_microvolt_per_K": {"300 K": [-495, -299, -118, 2], "600 K": [-593, -395, -204, -71], "900 K": [-671, -473, -280, -129]}, "seebeck_coefficient_by_axis_microvolt_per_K": {"a": {"300 K": [-550, -353, -167, -104], "600 K": [-683, -485, -296, -155], "900 K": [-758, -560, -364, -187]}, "c": {"300 K": [null, null, null, null], "600 K": [null, null, null, null], "900 K": [null, null, null, null]}}, "conductivity_over_relaxation_time_1e18_per_ohm_m_s": {"300 K": [0.017, 0.17, 1.5, 10], "600 K": [0.013, 0.12, 1.2, 9.9], "900 K": [0.01, 0.1, 1.0, 9.3]}, "conductivity_over_relaxation_time_by_axis_1e18_per_ohm_m_s": {"a": {"300 K": [0.025, 0.25, 2.3, 15], "600 K": [0.019, 0.19, 1.8, 15], "900 K": [0.016, 0.16, 1.5, 14]}, "c": {"300 K": [null, null, null, null], "600 K": [null, null, null, null], "900 K": [null, null, null, null]}}, "fermi_level_above_the_conduction_band_bottom_eV": {"300 K": [-0.1, -0.04, 0.03, 0.16], "600 K": [-0.27, -0.15, -0.03, 0.13], "900 K": [-0.48, -0.3, -0.12, 0.09]}, "conductivity_mass_in_electron_masses": {"300 K": [1.7, 1.7, 1.8, 2.8], "600 K": [2.2, 2.3, 2.3, 2.8], "900 K": [2.7, 2.7, 2.7, 3.0]}, "seebeck_mass_in_electron_masses": {"300 K": [1.5, 1.5, 1.5, 3.8], "600 K": [2.2, 2.2, 2.3, 3.2], "900 K": [2.6, 2.6, 2.6, 2.8]}, "highest_power_factor_over_relaxation_time_1e10_W_per_m_K2_s": {"300 K": 11, "600 K": 24, "900 K": 32}, "doping_at_that_power_factor_per_cm3": {"300 K": 1e+21, "600 K": 1e+21, "900 K": 1e+21}, "seebeck_coefficient_at_that_power_factor_microvolt_per_K": {"300 K": -104, "600 K": -154, "900 K": -187}, "gap_of_these_bands_eV": 5.19}, "ground_state": {"method": "r²SCAN", "program": "dft", "energy_above_hull_meV_per_atom": 3, "magnetic_order": "none"}, "notes_on_the_results": {"notes": ["The bands are r²SCAN's, corrected by a fit to HSE06's own levels at 23 k-points. Near the edges the fit misses a point that is left out of it by about 3 meV, on average.", "The bands have a gap of 5.19 eV, against a gap of 4.14 eV in r²SCAN with spin–orbit coupling.", "The sums count the calculated bands' states within 1.2 eV of the band edges, with BoltzTraP2's limit on the Fermi function's argument (fd._FD_XMAX) set to 60. For the second set, our script finds the mean squared velocity at each energy in bins of 0.005 meV, on up to eight randomly shifted k-meshes.", "BoltzTraP2 interpolated the bands from 116 k-points that symmetry leaves distinct, and misses further points near the edges by about 5 meV. The crystal's lattice planes lie up to 22.7 Å apart, so each k-point near a band edge was put on a line of 16 across the zone, at right angles to those planes. As a check, the sums were repeated with lines of half as many, and with a Fourier series that is smoother from one line to the next, each time with other random shifts. That changes the given tables of Seebeck coefficients and conductivities by 5% or less, with a coefficient's size taken as at least 86 μV/K and at most 500. Any that it changes by over 5%, or doesn't give, is null, as is an axis's coefficient wherever its conductivity is. So is any mass or power factor that rests on one, or itself changes by over 10%, or whose best doping isn't settled. The values along an axis are null wherever it conducts under 2% as well as the best, since the fit's errors of a few meV can exceed the bands' own dispersion along it.", "The values without an axis are for grains of all orientations side by side. It can conduct under 5% as well along c as it does at best, so the coefficient there is of little use.", "The highest power factor is sought among the dopings of 10¹⁷ to 10²¹ per cm³ that give the coefficient the carriers' own sign, and leave the Fermi level within 0.5 eV of the gap. At 300, 600 and 900 K it is still rising at one of those limits.", "The remaining notes are on the crystal's structure and ground state.", "Learned potentials relaxed some other structures of this formula and put them higher, and DFT didn't calculate them, so one may still be lower."]}, "run_times": {"this_property": ["r²SCAN+SOC single point with band energies, 4 runs (48 atoms, 16 k-points): from 37 s (bands at 3 k-points) to 2.2 min (bands at 23 k-points) on 16 vCPUs (Intel Xeon), summing to 4.9 min.", "Gaussian-process model of a hybrid's correction to the bands, 3 runs: 1 to 2 s each on 4 vCPUs, summing to 4 s.", "HSE06+SOC single point with band energies, 4 runs (48 atoms, 9 k-points, light settings): from 3.4 min (bands at 2 k-points) to 8.0 min (bands at 6 k-points) on 32 vCPUs (Intel Xeon), summing to 25 min.", "r²SCAN+SOC single point with band energies, 3 runs (48 atoms, 16 k-points): from 94 s (bands at 34 k-points) to 4.6 min (bands at 33 k-points) on 16 vCPUs (Intel Xeon), summing to 9.7 min.", "BoltzTraP2, band interpolation and Boltzmann transport, 3 runs (48 atoms, 45 bands): from 34 s (60 irreducible k-points) to 86 s (116 irreducible k-points) on 4 vCPUs (AMD EPYC), summing to 3.3 min.", "Together these used 17 vCPU-hours."]}}